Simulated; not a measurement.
{"formula": "K2SrCdSb2", "space_group": "Pmc2_1", "property": "Bader charges", "method": {"name": "r²SCAN+rVV10, with Bader's analysis of the density", "program": "our DFT code", "known_error": "In our tests on over 100 crystals, our DFT code's and VASP's mean charges of an element differed by 0.01 e in the median, and by about 0.3 e at most, in perchlorates, where our DFT code's match a calculation with all the electrons."}, "notes": ["Sites are numbered by element in the order of the structure's list, and are given only where an element's atoms differ by 0.05 e or more.", "A Bader charge is not an oxidation state: in a salt it's usually smaller, and in an alloy it also counts how the atoms share the space.", "Our own script averages the atoms' charges, and gives any maximum of the density on a bond between two like atoms of a non-metal or metalloid to those atoms.", "The values leave out spin–orbit coupling.", "The remaining notes are on the crystal's structure and ground state.", "Without spin–orbit coupling, a narrow gap in r²SCAN+rVV10 of a compound of Sb, Te, Hg or Tl can be too wide as well as too narrow.", "With spin–orbit coupling a gap in r²SCAN+rVV10 is usually too narrow, so it needn't be nearer the real one than the gap without."], "structure": {"cell": {"a": 4.942, "b": 9.827, "c": 8.185}, "sites": [["K", "2a", 0, 0.1616, 0], ["K", "2b", 0.5, 0.0761, 0.3141], ["Sr", "2a", 0, 0.4544, 0.343], ["Cd", "2b", 0.5, 0.3241, 0.6884], ["Sb", "2a", 0, 0.1844, 0.5904], ["Sb", "2b", 0.5, 0.3898, 0.0576]], "relaxed_in": "r²SCAN+rVV10", "starting_structure": "a calculated one from the Materials Project"}, "values": {"mean_charges_e": {"K": 0.72, "Sr": 1.4, "Cd": 0.13, "Sb": -1.49}, "charges_of_unlike_sites_e": {"Sb1": -1.43, "Sb2": -1.55}, "mean_basin_volumes_Å3": {"K": 23.5, "Sr": 21.5, "Cd": 26.9, "Sb": 51.7}}, "ground_state": {"method": "r²SCAN+rVV10", "program": "our DFT code", "energy_above_hull_meV_per_atom": 0, "magnetic_order": "none"}, "run_times": {"this_property": ["Our DFT code, r²SCAN+rVV10 single point with Bader charges (12 atoms, 108 k-points): 69 s on 4 vCPUs (AMD EPYC)."]}}